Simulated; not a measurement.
{"formula": "Rb2C2O4", "space_group": "Pbam", "property": "Seebeck coefficient against doping and temperature", "of": {"carriers": "holes"}, "method": {"name": "Boltzmann equation at a constant relaxation time, on HSE06's bands with spin–orbit coupling", "program": "The DFT code and BoltzTraP2 26.3.1", "known_error": "In our only tests with gaps over 1 eV in r²SCAN, on three oxides and TiCoSb, whose gaps reach 2.2 eV, it fell short of all 14 measured coefficients, typically by a third. Our tests had bands that were fitted to HSE06's levels at fewer k-points. Our checks add no k-points between the lines that a note describes, so a value can occasionally be off by several times what they show, above all where many bands cross near an edge, as in a supercell."}, "notes": ["Each mass is that of one parabolic band with as many holes and the same conductivity or Seebeck coefficient.", "The values without an axis are for grains of all orientations side by side.", "While one sign of carrier conducts, the coefficient depends on how the relaxation time changes with energy, and not on its length. The second set of values has scattering in proportion to the density of states, which in doped crystals missed measurements by more, nearly always falling short, and sometimes had the wrong sign.", "Doping only moves the Fermi level in the static crystal's bands, which is crude at 10²¹ per cm³. Phonon drag and polarons are left out, and whether the crystal can be so doped or so heated isn't calculated.", "The remaining notes are on the crystal's structure and ground state.", "The gap in r²SCAN is typically 20 to 30% too narrow, by our tests."], "caution": "Some of these results are doubtful; see the notes after them.", "structure": {"cell": {"a": 6.307, "b": 11.304, "c": 3.601}, "sites": [["Rb", "4g", 0.0957, 0.1514, 0], ["C", "4h", 0.0682, 0.4411, 0.5], ["O", "4h", 0.0325, 0.6549, 0.5], ["O", "4h", 0.2338, 0.9524, 0.5]], "relaxed_in": "r²SCAN", "starting_structure": "a calculated one from the Materials Project"}, "values": {"net_doping_per_cm3": [1e+18, 1e+19, 1e+20, 1e+21], "seebeck_coefficient_microvolt_per_K": {"300 K": [760, 562, 364, 172], "600 K": [810, 612, 413, 213], "900 K": [832, 633, 434, 234]}, "seebeck_coefficient_with_scattering_by_density_of_states_microvolt_per_K": {"300 K": [721, 522, 326, 141], "600 K": [787, 588, 390, 192], "900 K": [815, 616, 418, 218]}, "seebeck_coefficient_by_axis_microvolt_per_K": {"a": {"300 K": [802, 604, 406, 209], "600 K": [835, 637, 438, 236], "900 K": [849, 651, 452, 251]}, "b": {"300 K": [744, 546, 348, 156], "600 K": [799, 601, 402, 203], "900 K": [824, 625, 427, 226]}, "c": {"300 K": [781, 582, 384, 182], "600 K": [812, 613, 414, 212], "900 K": [830, 631, 433, null]}}, "conductivity_over_relaxation_time_1e18_per_ohm_m_s": {"300 K": [0.0045, 0.045, 0.45, 4.2], "600 K": [0.0031, 0.031, 0.31, 2.9], "900 K": [0.0022, 0.022, 0.22, 2.0]}, "conductivity_over_relaxation_time_by_axis_1e18_per_ohm_m_s": {"a": {"300 K": [0.0025, 0.025, 0.26, 2.7], "600 K": [0.0023, 0.023, 0.23, 2.3], "900 K": [0.0018, 0.018, 0.18, 1.7]}, "b": {"300 K": [0.009, 0.09, 0.89, 7.8], "600 K": [0.0056, 0.056, 0.55, 5.1], "900 K": [0.0037, 0.037, 0.37, 3.4]}, "c": {"300 K": [0.002, 0.02, 0.2, 2.0], "600 K": [0.0015, 0.015, 0.15, 1.4], "900 K": [0.001, 0.01, 0.1, null]}}, "fermi_level_below_the_valence_band_top_eV": {"300 K": [-0.17, -0.11, -0.05, 0.02], "600 K": [-0.4, -0.28, -0.16, -0.03], "900 K": [-0.64, -0.46, -0.28, -0.1]}, "conductivity_mass_in_electron_masses": {"300 K": [6.2, 6.2, 6.3, 6.8], "600 K": [9.0, 9.0, 9.1, 9.7], "900 K": [13, 13, 13, 14]}, "seebeck_mass_in_electron_masses": {"300 K": [7.9, 7.9, 7.9, 7.5], "600 K": [5.8, 5.8, 5.8, 5.4], "900 K": [4.6, 4.6, 4.5, 4.3]}, "highest_power_factor_over_relaxation_time_1e10_W_per_m_K2_s": {"300 K": 12, "600 K": 13, "900 K": 11}, "doping_at_that_power_factor_per_cm3": {"300 K": 1e+21, "600 K": 1e+21, "900 K": 1e+21}, "seebeck_coefficient_at_that_power_factor_microvolt_per_K": {"300 K": 175, "600 K": 213, "900 K": 234}, "gap_of_these_bands_eV": 4.69}, "ground_state": {"method": "r²SCAN", "program": "dft", "energy_above_hull_meV_per_atom": 29, "magnetic_order": "none"}, "notes_on_the_results": {"notes": ["The holes are so heavy that they may hop rather than move in bands, which the calculation assumes.", "HSE06's levels were calculated at every k-point. A rough fit to them, from r²SCAN's bands, served only to choose the first of those k-points.", "The bands have a gap of 4.69 eV, against a gap of 3.41 eV in r²SCAN with spin–orbit coupling.", "Within 0.3 eV of their top, the valence bands have maxima at the zone-boundary point k = (0, 0, 0.5) (one valley), at the zone-boundary point k = (0.5, 0.5, 0.5) (one valley, 0.04 eV lower), at the zone-boundary point k = (0, 0.5, 0) (one valley, 0.13 eV lower) and at a point near k = (0.47, 0, 0.18) (2 valleys, shared by 2 bands, 0.25 eV lower). Here k is in the reciprocal axes of the conventional cell. Valleys with a barrier of under 15 meV between them count as one. Where two bands cross, the interpolation can make the crossing look like a valley.", "The sums count the calculated bands' states within 1.2 eV of the band edges, with BoltzTraP2's limit on the Fermi function's argument (fd._FD_XMAX) set to 60. For the second set, our script finds the mean squared velocity at each energy in bins of 0.005 meV, on up to eight randomly shifted k-meshes.", "BoltzTraP2 interpolated the bands from 245 k-points that symmetry leaves distinct, and misses further points near the edges by about 1 meV. The crystal's lattice planes lie up to 11.3 Å apart, so each k-point near a band edge was put on a line of 12 across the zone, at right angles to those planes. As a check, the sums were repeated with lines of half as many, and with a Fourier series that is smoother from one line to the next, each time with other random shifts. That changes the given tables of Seebeck coefficients and conductivities by 5% or less, with a coefficient's size taken as at least 86 μV/K and at most 500. Any that it changes by over 5%, or doesn't give, is null, as is an axis's coefficient wherever its conductivity is. So is any mass or power factor that rests on one, or itself changes by over 10%, or whose best doping isn't settled.", "The highest power factor is sought among the dopings of 10¹⁷ to 10²¹ per cm³ that give the coefficient the carriers' own sign, and leave the Fermi level within 0.5 eV of the gap. At 600 and 900 K it is still rising at one of those limits."]}, "run_times": {"this_property": ["r²SCAN+SOC single point with band energies, 5 runs (16 atoms, 36 k-points): from 5 s (bands at 9 k-points) to 14 s (bands at 16 k-points) on 16 vCPUs, summing to 49 s.", "Gaussian-process model of a hybrid's correction to the bands, 4 runs: 1 to 2 s each on 4 vCPUs (AMD EPYC), summing to 7 s.", "HSE06+SOC single point with band energies, 3 runs (16 atoms, 20 k-points, light settings): from 36 s (bands at 12 k-points) to 2.1 min (bands at 18 k-points) on 16 vCPUs, summing to 3.4 min.", "HSE06+SOC single point with band energies, 2 runs (16 atoms, 20 k-points, light settings): 15 min (bands at 143 k-points) and 18 min (bands at 154 k-points) on 16 vCPUs (Intel Xeon).", "BoltzTraP2, band interpolation and Boltzmann transport, 3 runs (16 atoms, 10 bands): from 19 s (130 irreducible k-points) to 23 s (245 irreducible k-points) on 4 vCPUs (AMD EPYC), summing to 63 s.", "BoltzTraP2, band interpolation and search for valleys (16 atoms, 10 bands, 86 irreducible k-points): 3 s on 4 vCPUs (AMD EPYC).", "Together these used 10 vCPU-hours."]}}